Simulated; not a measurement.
{"formula": "ZrO", "space_group": "P-62m", "property": "thermal expansion", "method": {"name": "the quasi-harmonic approximation to first order (Grüneisen's relation), by finite displacements in r²SCAN", "program": "The DFT code for the forces and stresses, with our own scripts for the phonons and their sums", "known_error": "In our test of r²SCAN on 24 metals, mostly elements, the mean coefficient near 300 K was typically 10% from the measured one, and nine in ten were within 27%, while along an axis r²SCAN and PBEsol differed by up to 7 × 10⁻⁶/K in seven metals, and by 17 in a layered one."}, "notes": ["The phonons are frozen waves at 3 special wavevectors, in supercells of up to 24 atoms, with the crystal pulled and pushed by up to 0.8%.", "The modes and the stiffness are kept as at 0 K, so above 300 K a real crystal's coefficient usually rises further than these do.", "The full quasi-harmonic approximation, which lets the crystal soften as it swells and here, as a simplification, takes each frequency as a straight line in the strain, is no surer than the first order.", "In our test, a finer set of wavevectors typically moved the Grüneisen parameter of a group of modes by under 0.1, but by up to 0.4, and its mean frequency by up to 6%.", "The listed modes are at the volume of 0 K, and their Grüneisen parameters are for pressure from all sides. A single mode's is less sure than a group's, above all at a low frequency.", "In a metal the axes are much less sure than their mean.", "Left out are defects, melting and other changes of phase, and any anharmonicity beyond the modes' shift with strain.", "A mean coefficient is over the directions, and at one temperature unless a range is named. The bulk moduli are Reuss's bound. Those at 0 and 300 K are the static lattice's at those temperatures' volumes, so they have only the softening that comes from swelling. The modes are grouped by frequency, and their Grüneisen parameters are weighted by heat capacity. Those, the thermal pressures and any compliances are at the volume of 0 K with zero-point motion, and the mean coefficient is the thermal pressure over three times the modulus there.", "Wavevectors q are in the reciprocal axes of the conventional cell."], "caution": "The crystal's structure or ground state is in some doubt; see the notes after the results.", "values": {"mean_linear_expansion_at_300_K_1e-6_per_K": 6.4, "expansion_by_axis_at_300_K_1e-6_per_K": {"a": 5.5, "b": 5.5, "c": 8.3}, "thermal_pressure_by_axis_at_300_K_MPa_per_K": {"a": 3.7, "b": 3.7, "c": 4.6}, "compliances_at_0_K_per_TPa": {"S11 + S12": 2.82, "S13": -1.06, "S33": 3.49}, "mean_linear_expansion_by_temperature_1e-6_per_K": {"100 K": 2.0, "200 K": 4.9, "300 K": 6.4, "400 K": 7.1, "500 K": 7.5, "700 K": 7.8, "1000 K": 8.0, "1300 K": 8.1}, "mean_linear_expansion_from_300_to_1000_K_1e-6_per_K": 7.6, "fully_quasi_harmonic_expansion_at_300_K_1e-6_per_K": 6.6, "mean_gruneisen_parameter_at_300_K": 1.53, "mean_frequency_by_half_of_the_modes_cm-1": {"lower": 204, "upper": 453}, "gruneisen_parameter_by_half_of_the_modes": {"lower": 1.2, "upper": 1.9}, "part_of_mean_expansion_by_half_of_the_modes_1e-6_per_K": {"lower": 3.0, "upper": 3.4}, "thermal_pressure_at_300_K_MPa_per_K": 3.9, "zero_point_swelling_percent_of_volume": 0.61, "volume_at_300_K_Å3_per_atom": 12.98, "density_at_300_K_g_per_cm3": 6.86, "static_bulk_modulus_GPa": 210, "bulk_modulus_at_0_K_GPa": 205, "bulk_modulus_at_300_K_GPa": 203, "heat_capacity_at_constant_pressure_at_300_K_J_per_K_mol_atoms": 20.2, "specific_heat_at_300_K_J_per_g_K": 0.377, "calculated_wavevectors": [{"at": "M", "percent_of_zone": 25.0, "modes_as_cm-1_and_gruneisen_parameter": [[132, 0.7], [144, 1.7], [149, 1.5], [157, 1.1], [181, 0.79], [193, 1.74], [217, 1.3], [227, 1.67], [284, 1.58], [389, 2.47], [431, 1.96], [442, 1.93], [464, 1.99], [467, 1.44], [478, 2.03], [502, 1.51], [503, 1.26], [525, 1.57]]}, {"at": "q = (1/2, 0, 1/4)", "percent_of_zone": 50.0, "modes_as_cm-1_and_gruneisen_parameter": [[151, 1.2], [166, 1.0], [167, 0.8], [180, 1.09], [193, 1.19], [217, 1.17], [246, 1.79], [257, 1.55], [261, 1.35], [391, 2.32], [410, 2.3], [430, 2.0], [433, 2.23], [451, 2.19], [461, 1.54], [486, 1.24], [501, 1.43], [520, 1.56]]}, {"at": "L", "percent_of_zone": 25.0, "modes_as_cm-1_and_gruneisen_parameter": [[167, 1.8], [188, 1.13], [193, 0.44], [196, 1.57], [217, 0.96], [217, 0.95], [232, 1.43], [280, 1.16], [311, 1.37], [372, 2.89], [392, 2.13], [393, 2.67], [410, 2.4], [429, 2.09], [452, 1.61], [478, 1.22], [496, 1.43], [511, 1.58]]}]}, "measured": ["Measured on ZrO (Fm-3m): volume 12.33 Å³/atom (diffraction)."], "structure": {"cell": {"a": 5.283, "c": 3.195}, "sites": [["Zr", "1a", 0, 0, 0], ["Zr", "2d", "1/3", "2/3", 0.5], ["O", "3f", 0.4058, 0, 0]], "relaxed_in": "r²SCAN", "starting_structure": "a calculated one from the Materials Cloud three-dimensional crystals database, as copied in the data set Massive Atomic Diversity"}, "ground_state": {"method": "r²SCAN", "program": "dft", "energy_above_hull_meV_per_atom": 0, "magnetic_order": "none"}, "notes_on_the_results": {"notes": ["The wavevectors were chosen by the learned potentials PET-OMAD and PET-MAD, which give 4.3 and 7.2 × 10⁻⁶/K for the mean coefficient, on structures that the potentials relaxed and DFT didn't. In our tests such a set typically missed a denser one's mean coefficient by 1%, and one time in ten by 4%, and an axis by three times as much.", "No mode at these wavevectors has a negative Grüneisen parameter.", "In DFT the crystal has no imaginary mode at the wavevectors that were calculated for these numbers, near the volume that zero-point motion gives it. The electrons are smeared by 0.25 eV, which can hide an instability that comes from states near the Fermi level. The crystal is stable throughout the zone in the learned potentials PET-OMAD, PET-MAD and PET-OMat, on structures that the potentials relaxed and DFT didn't.", "A separate calculation of its harmonic spectrum, by frozen waves, found no imaginary mode at its own wavevectors.", "The remaining notes are on the crystal's structure and ground state.", "The ground state's bands, in r²SCAN, touch or overlap only slightly, and that functional can close a real gap."]}, "run_times": {"this_property": ["The learned potential PET-OMAD, relaxation, and quasi-harmonic phonons in supercells (6-atom unit cell): 65 s on 4 vCPUs (AMD EPYC).", "The learned potential PET-MAD, relaxation, and quasi-harmonic phonons in supercells (6-atom unit cell): 70 s on 4 vCPUs (AMD EPYC).", "The learned potential PET-OMat, relaxation, and quasi-harmonic phonons in supercells (6-atom unit cell): 65 s on 4 vCPUs (AMD EPYC).", "r²SCAN single point, 12 runs (6 atoms, 1,600 k-points): 15 to 21 s each on 4 vCPUs (AMD EPYC), summing to 3.6 min.", "r²SCAN single point, 64 runs: from 9 s (12 atoms, 180 k-points) to 31 s (24 atoms, 100 k-points) on 16 vCPUs, summing to 17 min.", "Together these used 5.1 vCPU-hours."]}}